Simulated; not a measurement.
{"formula": "Cu2HgGeSe2S2", "space_group": "Fmm2", "property": "lattice thermal conductivity", "of": {"temperature_K": 300}, "method": {"name": "the phonons' Boltzmann equation with three-phonon, four-phonon and isotope scattering, and wave-like tunnelling between branches, on forces from r²SCAN", "program": "The DFT code, phono3py 4.13 and FourPhonon 1.3, with our own scripts for the force constants", "known_error": "In our test of r²SCAN near 300 K on 7 crystals with such strongly damped phonons, it was typically a factor of 1.4 from the measured value, and mostly too low."}, "notes": ["Se and S are ordered here on sites with like surroundings, over which a real sample may mix them at random. The conductivity is the ordered model's. Scattering by disorder is left out, so the disordered alloy's may be several times lower, above all where it mixes unlike masses.", "The conductivity is a mean over directions, for the perfect lattice as it is at 0 K, whether or not that survives to this temperature.", "The force constants were fitted to the forces in 178 randomly displaced supercells, without the long-range forces of Born charges, for which the crystal's gap in r²SCAN is too narrow.", "The strongest bonds set the cubic forces' share, which says little of a loosely held atom.", "The carriers' medians are weighted by the heat that each mode carries, and that of the free path needn't be the product of the other two. These medians follow whichever modes still carry the heat, so more scattering can raise them.", "Branches are counted from the lowest at each wavevector.", "The phonons' mesh has 1,260 wavevectors, and a listed mode's share of the heat is that of all its equivalent wavevectors together. The modes nearest Γ also stand for the longer waves that the mesh misses, so their shares, and those of the lowest frequencies, depend on the mesh. The four-phonon rates are sampled at random, so the lifetime and share of a mode that is scattered mostly that way can be far off.", "Tunnelling between branches is in the conductivity, and is left out of the shares of the heat and of the medians.", "The grains' walls are taken to scatter every phonon. The values by axis within one grain have the bulk crystal's tunnelling.", "Wavevectors q are in the reciprocal axes of the conventional cell.", "The values leave out spin–orbit coupling.", "The remaining notes are on the crystal's structure and ground state.", "r²SCAN puts Cu's and Ag's filled d levels too high, so such a compound's gap is typically 0.6 to 1.1 eV too narrow, and can close."], "caution": "Some of these results are doubtful; see the notes after them.", "structure": {"cell": {"a": 7.966, "b": 8.006, "c": 10.794}, "sites": [["Cu", "8b", 0.25, 0.25, 0], ["Hg", "4a", 0, 0, 0.2334], ["Ge", "4a", 0, 0, 0.7306], ["Se", "8c", 0, 0.2288, 0.8725], ["S", "8d", 0.2246, 0, 0.6008]], "relaxed_in": "r²SCAN", "starting_structure": "a calculated one from the Open Quantum Materials Database"}, "values": {"conductivity_W_per_m_K": 1.4, "conductivity_by_axis_W_per_m_K": {"a": 1.5, "b": 1.5, "c": 1.2}, "isotopically_pure_conductivity_W_per_m_K": 1.4, "conductivity_in_100_nm_grains_W_per_m_K": 0.94, "conductivity_by_axis_within_one_100_nm_grain_W_per_m_K": {"a": 1.0, "b": 1.1, "c": 0.73}, "frequency_below_which_heat_is_carried_in_100_nm_grains_cm-1": {"50%": 44, "90%": 102}, "percent_of_heat_by_the_lowest_three_branches_in_100_nm_grains": 49, "lattice_thermal_diffusivity_mm2_per_s": 0.78, "isochoric_heat_capacity_MJ_per_m3_K": 1.8, "heat_carriers": {"median_free_path_nm": 34, "median_speed_km_per_s": 1.6, "median_lifetime_ps": 19, "percent_of_heat_capacity_that_carries_half_the_heat": 0.38}, "frequency_below_which_heat_is_carried_cm-1": {"50%": 25, "90%": 87}, "percent_of_heat_by_frequency_cm-1": {"0 to 20": 36, "20 to 40": 29, "40 to 60": 11, "60 to 80": 11, "80 to 100": 7, "100 to 120": 4, "over 120": 3}, "percent_of_heat_by_branch": {"1": 24, "2": 27, "3": 14, "4": 6, "5": 5, "6": 5, "7 to 24": 18}, "modes_that_carry_the_most_heat": [{"branch": 3, "at": "q = (0, 0, 1/5)", "equivalent_wavevectors": 2, "frequency_cm-1": 23, "speed_km_per_s": 3.4, "lifetime_ps": 74, "percent_of_heat": 5.2}, {"branch": 2, "at": "q = (0, 1/7, 0)", "equivalent_wavevectors": 2, "frequency_cm-1": 14, "speed_km_per_s": 2.2, "lifetime_ps": 150, "percent_of_heat": 4.3}, {"branch": 2, "at": "q = (0, 0, 1/5)", "equivalent_wavevectors": 2, "frequency_cm-1": 14, "speed_km_per_s": 2.2, "lifetime_ps": 120, "percent_of_heat": 3.4}, {"branch": 2, "at": "q = (1/9, 1/7, 0)", "equivalent_wavevectors": 4, "frequency_cm-1": 18, "speed_km_per_s": 2.2, "lifetime_ps": 71, "percent_of_heat": 3.2}, {"branch": 2, "at": "q = (1/9, 0, 1/5)", "equivalent_wavevectors": 4, "frequency_cm-1": 16, "speed_km_per_s": 1.9, "lifetime_ps": 86, "percent_of_heat": 3.2}, {"branch": 1, "at": "q = (1/9, 0, 0)", "equivalent_wavevectors": 2, "frequency_cm-1": 7, "speed_km_per_s": 1.6, "lifetime_ps": 290, "percent_of_heat": 3.0}, {"branch": 3, "at": "q = (1/9, 0, 0)", "equivalent_wavevectors": 2, "frequency_cm-1": 19, "speed_km_per_s": 4.0, "lifetime_ps": 46, "percent_of_heat": 3.0}, {"branch": 1, "at": "q = (0, 1/7, 0)", "equivalent_wavevectors": 2, "frequency_cm-1": 10, "speed_km_per_s": 1.6, "lifetime_ps": 170, "percent_of_heat": 2.6}], "heat_capacity_weighted_anharmonic_linewidth_percent_of_frequency": 4.1, "cubic_forces_at_classical_thermal_displacements_percent_of_harmonic": 23, "four_phonon_percent_of_heat_carrying_phonons_scattering": 27, "tunnelling_percent_of_conductivity": 8}, "ground_state": {"method": "r²SCAN", "program": "dft", "energy_above_hull_meV_per_atom": 23, "magnetic_order": "none"}, "notes_on_the_results": {"notes": ["The conductivity would be 45% higher without four-phonon scattering, and 1% lower in the relaxation-time approximation.", "Our own correction for the longest sound waves, which phono3py's mesh samples poorly, gives 15% of the conductivity.", "Tunnelling isn't calculated again for the mean values without four-phonon scattering, with one isotope of each element and in grains, but is held at 0.11 W/(m K).", "By the fitted force constants, the lowest optical mode at Γ is 34 cm⁻¹, moving the atoms mostly along a, with 55% of its kinetic energy on Hg, 23% on Cu and 20% on Se; and the lowest mode of the waves that double the cell, at the zone-boundary point q = (0, 0, 1), is 27 cm⁻¹, moving the atoms mostly along a, with 80% of its kinetic energy on Hg. Under 40 cm⁻¹ the fit can be off by tens of cm⁻¹, and can hide a weak instability.", "At 300 K its phonons are strongly damped. Heat then also shifts their frequencies, which is left out, and can change the value by a third or more.", "A separate calculation of its harmonic spectrum, by frozen waves, found no imaginary mode at its own wavevectors."]}, "run_times": {"this_property": ["Drawing of randomly displaced supercells: 2 s on 4 vCPUs (AMD EPYC).", "r²SCAN single point, 182 runs: from 14 s (24 atoms, 32 k-points) to 82 s (40 atoms, 60 k-points) on 16 vCPUs (AMD EPYC), summing to 88 min.", "phono3py and FourPhonon, phonon Boltzmann transport with three-phonon scattering and randomly sampled four-phonon processes, after a fit of force constants to given forces (8 atoms, 1,260 three-phonon q-points): 3.1 min on 16 vCPUs (Intel Xeon).", "Together these used 24 vCPU-hours."]}}